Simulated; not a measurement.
{"formula": "Sn6P2Se3S", "space_group": "C2/m", "property": "Mössbauer parameters", "of": {"nucleus": "119Sn"}, "method": {"name": "r²SCAN+rVV10", "program": "dft", "known_error": "In our tests its isomer shifts missed 27 measured ones by 0.12 mm/s on average, and its splittings were typically a quarter off, and too large for tin(II)."}, "notes": ["The parameters are for atoms at rest. Velocities are for the γ ray of 23.87 keV. The splitting has the sign of eQVzz, for the excited level's tabulated quadrupole moment Q of −132 mb (Stone, IAEA, INDC(NDS)-0833, 2021). A site's number counts its element's sites in the structure's order.", "The isomer shift is against CaSnO₃ or SnO₂, from the density at the nucleus by a straight line that is fitted to the measured shifts of 27 sites. How well it ranks similar crystals hasn't been tested.", "Spin–orbit coupling is left out, which can move the gradients at and beside Sn. In our tests it moved some heavy elements' by next to nothing, and Bi's in Bi₂Se₃ by over half."], "values": {"sites": {"Sn1": {"isomer_shift_mm_per_s": 3.18, "quadrupole_splitting_mm_per_s": -0.55, "Vzz_1e21_V_per_m2": 6.58, "asymmetry": 0.26, "Vzz_axis": "along its bonds to S and Se"}, "Sn2": {"isomer_shift_mm_per_s": 3.03, "quadrupole_splitting_mm_per_s": -0.23, "Vzz_1e21_V_per_m2": 2.73, "asymmetry": 0.44, "Vzz_axis": "at 73° to its shortest bond (to P)"}, "Sn3": {"isomer_shift_mm_per_s": 3.44, "quadrupole_splitting_mm_per_s": 0.56, "Vzz_1e21_V_per_m2": -6.7, "asymmetry": 0.02, "Vzz_axis": "along its bonds to P and Se"}}, "mean_isomer_shift_mm_per_s": 3.22}, "structure": {"cell": {"a": 17.988, "b": 4.043, "c": 8.235, "beta": 103.88}, "sites": [["Sn", "4i", 0.1679, 0, 0.5979], ["Sn", "4i", 0.1731, 0, 0.0704], ["Sn", "4i", 0.4941, 0, 0.2528], ["P", "4i", 0.334, 0, 0.1665], ["Se", "2a", 0, 0, 0], ["Se", "4i", 0.3322, 0, 0.6674], ["S", "2c", 0, 0, 0.5]], "relaxed_in": "r²SCAN+rVV10", "starting_structure": "a calculated one from the Alexandria database"}, "ground_state": {"method": "r²SCAN+rVV10", "program": "dft", "energy_above_hull_meV_per_atom": 76, "magnetic_order": "none"}, "notes_on_the_results": {"notes": ["At Sn1, a coarser mesh of k-points changes the quadrupole splitting by 0.05 mm/s.", "At Sn2, a coarser mesh of k-points changes the quadrupole splitting by 0.03 mm/s.", "By Löwdin's projections, Sn1's valence shell holds 1.75 s and 1.87 p electrons, of which the p orbital along the axis of Vzz holds 0.59 electrons, and the two across it 0.64 each on average; Sn2's valence shell holds 1.71 s and 1.93 p electrons, of which the p orbital along the axis of Vzz holds 0.63 electrons, and the two across it 0.65 each on average; Sn3's valence shell holds 1.81 s and 1.80 p electrons, of which the p orbital along the axis of Vzz holds 0.64 electrons, and the two across it 0.58 each on average. These counts move charge from anions to cations, so they compare only between sites with like neighbours, and to about 0.03 electron. In our tests an imbalance of under 0.2 electron followed the gradient poorly. In a few test crystals an s electron was worth about +3.6 mm/s of shift, and a p electron −0.4."]}, "run_times": {"this_property": ["r²SCAN+rVV10 single point with electric field gradients, 2 runs (12 atoms): 18 s (288 k-points) and 25 s (756 k-points) on 16 vCPUs (AMD EPYC).", "r²SCAN+rVV10 single point (12 atoms, 288 k-points): 19 s on 16 vCPUs (AMD EPYC).", "Together these used 17 vCPU-minutes."]}}